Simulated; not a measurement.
{"formula": "CaTa2O6", "space_group": "Pnma", "property": "relaxed structure and ground state", "method": {"name": "HSEsol", "program": "dft", "in_general": "The crystal is relaxed with density functional theory in a plane-wave PAW code, using HSEsol, a hybrid of PBEsol with a quarter of exact exchange at short range, with spin. DFT starts from a learned potential's guess (PET-MAD or PET-OMat) where that lies near the starting structure, and from the starting structure too where the guess goes far. A few collinear magnetic orders are tried wherever a moment survives, and the relaxation keeps the starting symmetry unless such an order lowers it. All this is at 0 K, for perfectly ordered crystals, without zero-point energy, spin–orbit coupling, a Hubbard U or long-range dispersion forces. Here r²SCAN relaxes each crystal first and searches its magnetic orders. HSEsol then relaxes it again on a coarser k-mesh, and its energy is corrected to the usual mesh by the change that r²SCAN shows between the two. In HSE06, where we tested it, that leaves an error of about 2 meV per atom in an insulator, and up to 20 in a metal. Where both functionals give a crystal no moments and a gap of over 0.15 eV, and r²SCAN shows that the coarser mesh displaces its structure, that is corrected in the same way.", "caveats": ["HSEsol keeps HSE06's screening length, which HSE06's authors chose partly by its agreement with 13 solids' measured band gaps, and this crystal may have been among them."]}, "values": {"volume_Å3_per_atom": 12.14, "density_g_per_cm3": 7.57, "formation_energy_eV_per_atom": -3.194, "band_gap_eV": 5.14, "least_direct_gap_eV": 5.14, "magnetic_order": "none"}, "structure": {"cell": {"a": 11.014, "b": 7.455, "c": 5.324}, "sites": [["Ca", "4c", 0.0417, 0.25, 0.0423], ["Ta", "8d", 0.1409, 0.5052, 0.5392], ["O", "4c", 0.1446, 0.25, 0.4466], ["O", "4c", 0.3781, 0.25, 0.1624], ["O", "8d", 0.0233, 0.5403, 0.2712], ["O", "8d", 0.2124, 0.0613, 0.8697]], "relaxed_in": "HSEsol", "starting_structure": "a measured one from the Crystallography Open Database", "before_relaxation": {"space_group": "Pnma", "cell": {"a": 11.068, "b": 7.505, "c": 5.378}, "sites": [["Ca", "4c", 0.042, 0.25, 0.04], ["Ta", "8d", 0.1412, 0.5056, 0.5376], ["O", "4c", 0.146, 0.25, 0.467], ["O", "4c", 0.378, 0.25, 0.162], ["O", "8d", 0.024, 0.535, 0.275], ["O", "8d", 0.213, 0.049, 0.883]]}}, "measured": ["Measured at an unlisted temperature: a = 11.068 Å, b = 7.505 Å and c = 5.378 Å (Acta Chemica Scandinavica, 1963; COD 9012587). The relaxed volume is 2.1% smaller. In the measured cell, the relaxed fractional coordinates put every atom within 0.12 Å of its measured place."], "notes_on_the_results": {"notes": ["Relaxed CaTa₂O₆: space group Pnma, 36 atoms in the primitive cell, 12.14 Å³ per atom, 7.57 g/cm³", "Neighbours: Ca has 8 O at 2.39 to 2.52 Å. Ta has 6 O at 1.90 to 2.10 Å [TaO₆ octahedron, uneven bonds, angles 79 to 101°]. O1 has 2 Ta at 1.97 Å (151° apart) and 1 Ca at 2.43 Å. O2 has 2 Ta at 1.95 Å (139° apart) and 1 Ca at 2.39 Å. O3 has 2 Ta at 1.94 and 2.10 Å (101° apart) and 2 Ca at 2.40 and 2.49 Å. O4 has 2 Ta at 1.90 and 1.99 Å (135° apart) and 1 Ca at 2.52 Å. The shortest Ta–Ta distance is 3.13 Å, Ca–Ta 3.44 Å and Ca–Ca 3.87 Å.", "Formation energy: −3.194 eV per atom, from fcc Ca (space group Fm-3m), bcc Ta (space group Im-3m) and O₂ molecules.", "Magnetism: no moments.", "r²SCAN had relaxed the crystal to 12.40 Å³ per atom.", "Band gap (HSEsol): 5.14 eV, direct, at Γ. On this structure r²SCAN's gap is 4.15 eV, and direct."]}, "run_times": {"this_calculation": ["The learned potential PET-MAD, first guess at the structure, which DFT may not use (36 atoms): 13 s on 4 vCPUs (AMD EPYC).", "r²SCAN single point, 3 runs (36 atoms): from 12 s (8 k-points) to 78 s (24 k-points, spin-polarised) on 4 vCPUs (Intel Xeon), summing to 2.0 min.", "r²SCAN single point (36 atoms, 96 k-points): 26 s on 16 vCPUs (Intel Xeon).", "r²SCAN relaxation (36 atoms, 24 k-points, 5 steps): 1.9 min on 4 vCPUs (Intel Xeon Platinum 8488C).", "HSEsol relaxation (36 atoms, 8 k-points, 9 steps): 7.7 min on 16 vCPUs (Intel Xeon).", "r²SCAN single point with band energies, 2 runs (36 atoms, 24 k-points): 7 s (bands at 12 k-points) and 20 s (bands at 53 k-points) on 16 vCPUs (AMD EPYC).", "HSEsol single point with band energies (36 atoms, 18 k-points, bands at 1 k-point): 2.9 min on 16 vCPUs (Intel Xeon).", "Together these used 3.3 vCPU-hours."]}}